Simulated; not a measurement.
{"formula": "FeNi3", "space_group": "Pm-3m", "property": "dilute substitutional solute", "of": {"solute": "Cu"}, "method": {"name": "r²SCAN supercell, relaxed in a fixed cell and corrected for its strain", "program": "dft", "known_error": "In pure non-magnetic metals, plain r²SCAN missed 22 measured heats of solution by 0.13 eV on average and up to 0.5, 32 changes of volume by 0.6 Å³ and up to 3.8, with transition metals' the worst, and 18 bindings with a vacancy by 0.07 eV and up to 0.2, and all three heats at saturation were 0.3 to 0.7 eV too high; no compound was checked; no magnet was checked in this functional."}, "notes": ["One atom of Cu took the place of one of Fe or Ni in a ferromagnetic supercell of 64 atoms that repeats every 9.9 Å, and the atoms were relaxed in the fixed cell. Each of two unlike sites was calculated.", "No site between the atoms was calculated. Each relaxation kept its starting symmetry, so a lower form with less would have been missed. Zero-point motion and the entropy of vibrations are left out.", "The remaining notes are on the crystal's structure and ground state.", "r²SCAN can give a metal moments that are too large, or that the real one lacks, and can choose the wrong order."], "structure": {"cell": {"a": 3.514}, "sites": [["Fe", "1a", 0, 0, 0], ["Ni", "3c", 0, 0.5, 0.5]], "relaxed_in": "r²SCAN", "starting_structure": "a measured one from the Crystallography Open Database"}, "values": {"replaces": "Fe", "heat_of_solution_from_its_element_eV": -0.01, "chemical_potential_of_the_replaced_atom_for_that_heat_from_its_element_eV": -0.51, "heat_of_solution_at_saturation_eV": -0.01, "change_of_volume_Å3_per_solute_atom": -0.7}, "ground_state": {"method": "r²SCAN", "program": "dft", "energy_above_hull_meV_per_atom": 0, "magnetic_order": "ferromagnetic"}, "notes_on_the_results": {"notes": ["Its heat of solution on Fe is −0.01 eV, counted from fcc Cu (space group Fm-3m). That is for the growth of the host that favours the solute most, with a chemical potential, counted from the element at 0 K, of −0.51 eV for Fe, in equilibrium with solid FeNi₈ from Alexandria. It would be 0.33 eV on Ni, in the growth that favours each. None of the compounds of Cu that were calculated would form first in that growth, so the heat at saturation is the same. With little or no cost even then, it may dissolve far beyond the dilute limit, or form a compound that isn't listed.", "Relaxing moves the nearest atoms: 12 Ni by 0.01 Å outwards on average. By the cell's stress and the host's bulk modulus, each atom of Cu would shrink the crystal by 0.7 Å³, or 7% of a mean atom's volume. The Cu has next to no moment. It changes the crystal's net moment by −3.68 μB."]}, "run_times": {"this_property": ["Choice of a supercell: 2 s on 16 vCPUs (Intel Xeon).", "r²SCAN single point, 3 runs (4 atoms, 3,456 k-points, spin-polarised): 9 to 12 s each on 4 vCPUs (AMD EPYC), summing to 31 s.", "r²SCAN single point, 6 runs (64 atoms, spin-polarised): from 34 s (3×3×3 k-mesh) to 4.1 min (6×6×6 k-mesh) on 16 vCPUs, summing to 10 min.", "r²SCAN relaxation in a fixed cell, 4 runs (64 atoms, 3×3×3 k-mesh, spin-polarised, 4 steps): 42 to 69 s each on 16 vCPUs (AMD EPYC), summing to 3.6 min.", "Together these used 3.8 vCPU-hours.", "Its runs, timed or not, include those on the perfect crystal, but not any shared ones behind its elements' energies and its competing phases."]}}